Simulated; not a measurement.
{"formula": "Ba3Sr3Ag2Zn", "space_group": "Amm2", "property": "Bader charges", "method": {"name": "r²SCAN, with Bader's analysis of the density", "program": "our DFT code", "known_error": "In our tests on over 100 crystals, our DFT code's and VASP's mean charges of an element differed by 0.01 e in the median, and by about 0.3 e at most, in perchlorates, where our DFT code's match a calculation with all the electrons."}, "notes": ["A Bader charge is not an oxidation state: in a salt it's usually smaller, and in an alloy it also counts how the atoms share the space.", "Our own script averages the atoms' charges, and gives any maximum of the density on a bond between two like atoms of a non-metal or metalloid to those atoms.", "Electrons between the atoms, as in an electride, count as an atom's unless the density has a maximum there.", "The remaining notes are on the crystal's structure and ground state.", "r²SCAN can give a metal moments that are too large, or that the real one lacks, and can choose the wrong order."], "values": {"mean_charges_e": {"Ba": 0.83, "Sr": 1.09, "Ag": -1.87, "Zn": -2.01}, "mean_basin_volumes_Å3": {"Ba": 36.3, "Sr": 29.9, "Ag": 55.5, "Zn": 52.6}}, "structure": {"cell": {"a": 5.244, "b": 15.814, "c": 8.738}, "sites": [["Ba", "2a", 0, 0, 0], ["Ba", "4d", 0, 0.1298, 0.3828], ["Sr", "2b", 0.5, 0, 0.6603], ["Sr", "4e", 0.5, 0.2019, 0.0331], ["Ag", "4d", 0, 0.167, 0.761], ["Zn", "2b", 0.5, 0, 0.2546]], "relaxed_in": "r²SCAN", "starting_structure": "a calculated one from the Alexandria database"}, "ground_state": {"method": "r²SCAN", "program": "our DFT code", "energy_above_hull_meV_per_atom": 91, "magnetic_order": "antiferromagnetic"}, "notes_on_the_results": {"notes": ["The remaining notes are on the crystal's structure and ground state.", "The crystal's relaxation began in space group P-62m with 9 atoms in the primitive cell, and didn't keep that symmetry."]}, "run_times": {"this_property": ["Our DFT code, r²SCAN single point with Bader charges (18 atoms, 180 k-points, spin-polarised): 2.4 min on 16 vCPUs (AMD EPYC)."]}}